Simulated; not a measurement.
{"material": "amorphous Al₁O₁.₀₉N₀.₂₇ on monolayer MoSe₂", "family": "amorphous insulators on monolayer channels", "design": {"channel": "MoSe2", "host": "Al", "guest": null, "share": 0.3, "nitrogen": 0.2}, "what": "one periodic stack of amorphous Al₁O₁.₀₉N₀.₂₇ and monolayer MoSe₂, with two interfaces", "formula": "Al64Mo12H8N18O73Se24", "method": "A stack is periodic, with one perfect trigonal prismatic sheet of 12 formula units between the two faces of a film of the insulator. The film was melted and quenched alone by the learned potential PET-MAD, with every mass set to 25 u, and four hydrogens on each face, which extra anions balance (two H₂O in an oxide). Restraints kept it within 21 Å, the anions apart, and each hydrogen on an anion near its face. That potential, with D3's dispersion, laid the sheet on the film and set the stack's height. Then r²SCAN+rVV10 relaxed its atoms for up to about eight steps at Γ, and r²SCAN at one other k-point lined up the sheet and the film's middle by the potentials at their atoms. The insulator's edges are medians over 6 cells of the glass alone, which PET-MAD quenched and r²SCAN relaxed. They are from PBE0 with 1/ε∞ of exact exchange, in one snapshot of PET-MAD's zero-point and 300 K vibrations. The sheet is cut from the 2H crystal, as r²SCAN+rVV10 relaxes that. Its edges are the free sheet's in HSE06, each moved as spin–orbit coupling moves r²SCAN's. The code is our DFT code, but for the crystal, the spin–orbit shifts and the glass's ε∞, which are VASP's.", "check_against_measurements": {"summary": "This method failed its check, against 20 barriers for holes by photoemission on MoS₂ and WS₂ of one or more layers. A change of insulator was 1.31 eV off (root mean square), where 0.5 was allowed and predicting no change gives 1.28. The values were 1.0 eV off, and the worst, one each of TiO₂ and ZnO, 2.5 eV. Three changes of channel on silica were 0.95 eV off, against 0.57. Six conduction edges by internal photoemission were from 0.4 eV too low to 1.4 eV too high. These figures are from before hydrogen was tethered to the anions in the melt. The channel's gap, which the barrier for electrons subtracts, is unchecked, as are the density, the permittivity and the bonds.", "properties": {}}, "caveats": ["The barriers rest on the dipoles of the film's faces, which the potential and the assumed amount of hydrogen set, and the standard errors leave that out. The potential feels no long-range field, and nothing keeps a film unpolarised. So a stack's barriers are for the film's middle, between faces whose own can differ by 2 eV. An insulator that is grown on a sheet may meet it quite differently, and its screening of the sheet's gap isn't included.", "A stack has a gap if r²SCAN gives it over 0.3 eV at its one k-point. The others are averaged in, and the mean is unsound if they are the majority.", "By our own rule, a cell is partly crystallised if its cations' strongest Bragg peak is over half a perfect crystal's. Glassy ones have 0.15 to 0.4 of it, and some lie between.", "The hybrid's gaps of these glasses can miss those of real films by about 2 eV either way. Silica's is 9.9 eV against a measured 8.9 (Afanas'ev and Stesmans, 2000).", "The quick quench leaves defects in some films, such as molecules of water, or silicon with under four anions."], "this_stack": {"electron_barrier_ev": 1.13, "hole_barrier_ev": 2.998, "r2scan_gap_at_one_k_point_ev": 1.916}, "mean_of_all_stacks": {"electron_barrier_ev": 1.504, "hole_barrier_ev": 2.623, "percent_with_a_gap": 100.0}, "partly_crystallised": false, "strongest_bragg_peak_of_the_cations": 0.197, "closest_pair_across_without_hydrogen": {"atoms": "Se–Al", "angstrom": 2.95}, "hydrogens_on_no_anion": 0, "oxygens_with_two_or_more_hydrogens": 0, "quench_ps": 14.4, "structure_from_learned_potential": {"lattice_angstrom": [[11.46, 0.0, 0.0], [-5.73, 9.924, 0.0], [0.0, 0.0, 25.896]], "sites_fractional": [["Mo", 0.1713, 0.6479, 0.0753], ["Se", 0.8384, 0.3145, 0.011], ["Se", 0.8382, 0.3134, 0.1381], ["Mo", 0.3382, 0.9809, 0.0751], ["Se", 0.0048, 0.6476, 0.0113], ["Se", 0.0046, 0.6482, 0.1392], ["Mo", 0.173, 0.1473, 0.0743], ["Se", 0.8374, 0.8117, 0.0112], ["Se", 0.8388, 0.8147, 0.1396], ["Mo", 0.3381, 0.4804, 0.0758], ["Se", 0.0051, 0.1469, 0.0106], ["Se", 0.0051, 0.1444, 0.137], ["Mo", 0.5045, 0.8142, 0.076], ["Se", 0.1723, 0.4814, 0.0111], ["Se", 0.1712, 0.4816, 0.1388], ["Mo", 0.5051, 0.3143, 0.075], ["Se", 0.1719, 0.9801, 0.0109], ["Se", 0.1719, 0.9812, 0.1389], ["Mo", 0.672, 0.6466, 0.0764], ["Se", 0.3392, 0.3157, 0.0108], ["Se", 0.3382, 0.3132, 0.1388], ["Mo", 0.8375, 0.979, 0.0742], ["Se", 0.5059, 0.6477, 0.0137], ["Se", 0.5046, 0.6475, 0.14], ["Mo", 0.6712, 0.1471, 0.075], ["Se", 0.3388, 0.814, 0.0114], ["Se", 0.337, 0.8145, 0.1397], ["Mo", 0.838, 0.4813, 0.0753], ["Se", 0.5052, 0.1477, 0.0108], ["Se", 0.5049, 0.1471, 0.1386], ["Mo", 0.0049, 0.8142, 0.0753], ["Se", 0.6721, 0.4816, 0.0114], ["Se", 0.6713, 0.4791, 0.1395], ["Mo", 0.0056, 0.3138, 0.0746], ["Se", 0.67, 0.9806, 0.0113], ["Se", 0.6727, 0.981, 0.1387], ["O", 0.1775, 0.9307, 0.4911], ["O", 0.0026, 0.8986, 0.7514], ["Al", 0.3758, 0.017, 0.3451], ["O", 0.3128, 0.6751, 0.3917], ["O", 0.7432, 0.5803, 0.2603], ["O", 0.0798, 0.4138, 0.3244], ["Al", 0.0347, 0.5899, 0.7242], ["Al", 0.8931, 0.731, 0.7724], ["N", 0.6137, 0.91, 0.4697], ["O", 0.532, 0.9702, 0.7571], ["Al", 0.9678, 0.7165, 0.3907], ["Al", 0.3352, 0.3635, 0.7854], ["Al", 0.5794, 0.8482, 0.7763], ["N", 0.9634, 0.1489, 0.7432], ["O", 0.4647, 0.9652, 0.6553], ["Al", 0.1951, 0.7998, 0.5284], ["Al", 0.0668, 0.9681, 0.4543], ["O", 0.1466, 0.6529, 0.4887], ["O", 0.035, 0.0993, 0.3166], ["O", 0.007, 0.4363, 0.6963], ["O", 0.5195, 0.1791, 0.7015], ["Al", 0.558, 0.7236, 0.4599], ["N", 0.993, 0.2895, 0.2435], ["N", 0.389, 0.4624, 0.5823], ["Al", 0.3965, 0.648, 0.8447], ["Al", 0.3698, 0.8022, 0.6285], ["Al", 0.6094, 0.3517, 0.7193], ["N", 0.0936, 0.1492, 0.5746], ["O", 0.8516, 0.9364, 0.6516], ["O", 0.8054, 0.6463, 0.36], ["O", 0.7317, 0.9444, 0.812], ["Al", 0.638, 0.2432, 0.8237], ["N", 0.5635, 0.8989, 0.3538], ["Al", 0.0186, 0.0225, 0.6212], ["Al", 0.7587, 0.204, 0.505], ["Al", 0.89, 0.2863, 0.7367], ["O", 0.5892, 0.6632, 0.3975], ["O", 0.2214, 0.4041, 0.7445], ["N", 0.9808, 0.6345, 0.7872], ["N", 0.328, 0.6399, 0.6545], ["O", 0.127, 0.1511, 0.4564], ["Al", 0.5491, 0.4668, 0.6067], ["O", 0.7945, 0.1111, 0.3092], ["Al", 0.7231, 0.031, 0.8704], ["Al", 0.8021, 0.9953, 0.4599], ["Al", 0.6218, 0.6063, 0.7757], ["O", 0.389, 0.1337, 0.6019], ["Al", 0.1653, 0.475, 0.8005], ["O", 0.0667, 0.65, 0.364], ["N", 0.1283, 0.4245, 0.4335], ["Al", 0.382, 0.7723, 0.3383], ["O", 0.4607, 0.8247, 0.8327], ["O", 0.0643, 0.9082, 0.3925], ["O", 0.7514, 0.6744, 0.7248], ["O", 0.3699, 0.3867, 0.4678], ["Al", 0.38, 0.2912, 0.3165], ["O", 0.0061, 0.6803, 0.5569], ["Al", 0.5127, 0.1973, 0.5568], ["Al", 0.3359, 0.4756, 0.5169], ["Al", 0.7599, 0.3604, 0.4333], ["O", 0.5555, 0.1193, 0.3452], ["O", 0.6102, 0.0877, 0.8539], ["N", 0.8932, 0.1643, 0.496], ["O", 0.8099, 0.3686, 0.2716], ["Al", 0.0137, 0.11, 0.5144], ["O", 0.1589, 0.3978, 0.535], ["Al", 0.8211, 0.7456, 0.4891], ["O", 0.266, 0.9892, 0.7103], ["Al", 0.6117, 0.7712, 0.343], ["O", 0.4591, 0.6806, 0.3036], ["O", 0.1179, 0.089, 0.6775], ["O", 0.3889, 0.6307, 0.4863], ["Al", 0.0956, 0.9241, 0.6938], ["Al", 0.8588, 0.0117, 0.3319], ["Al", 0.5876, 0.0695, 0.7026], ["O", 0.3957, 0.9887, 0.4135], ["N", 0.2243, 0.1774, 0.7757], ["O", 0.6101, 0.6524, 0.6287], ["N", 0.8685, 0.1732, 0.8956], ["Al", 0.1339, 0.2303, 0.7114], ["O", 0.6724, 0.1786, 0.4437], ["O", 0.6339, 0.094, 0.2407], ["Al", 0.034, 0.0607, 0.7872], ["N", 0.9113, 0.9281, 0.4923], ["Al", 0.3492, 0.0158, 0.473], ["O", 0.4938, 0.6589, 0.8982], ["O", 0.6704, 0.8644, 0.7151], ["Al", 0.9614, 0.581, 0.4998], ["Al", 0.1057, 0.9891, 0.3285], ["O", 0.3039, 0.46, 0.8321], ["Al", 0.8702, 0.4523, 0.81], ["Al", 0.015, 0.3522, 0.4899], ["O", 0.8334, 0.9881, 0.3964], ["O", 0.9849, 0.3866, 0.7976], ["Al", 0.0437, 0.4809, 0.3787], ["O", 0.5136, 0.6695, 0.7856], ["O", 0.4883, 0.8021, 0.5806], ["O", 0.5746, 0.3804, 0.5507], ["O", 0.5159, 0.4266, 0.767], ["Al", 0.0642, 0.7455, 0.6172], ["O", 0.0434, 0.8836, 0.6269], ["O", 0.6365, 0.4218, 0.4367], ["O", 0.7668, 0.8355, 0.3083], ["O", 0.1938, 0.6218, 0.75], ["Al", 0.612, 0.0347, 0.3043], ["N", 0.8708, 0.394, 0.4967], ["O", 0.2331, 0.8065, 0.598], ["Al", 0.1983, 0.4968, 0.6892], ["Al", 0.8043, 0.8629, 0.8487], ["O", 0.7618, 0.142, 0.6936], ["O", 0.7196, 0.8824, 0.904], ["O", 0.087, 0.6136, 0.2562], ["Al", 0.5076, 0.3605, 0.4847], ["Al", 0.7202, 0.7689, 0.675], ["Al", 0.1954, 0.3236, 0.5921], ["Al", 0.1172, 0.2842, 0.3019], ["Al", 0.4564, 0.9745, 0.8179], ["Al", 0.1272, 0.746, 0.2986], ["N", 0.7428, 0.3343, 0.759], ["N", 0.0235, 0.8286, 0.295], ["Al", 0.8032, 0.2096, 0.2537], ["Al", 0.8408, 0.7259, 0.2954], ["O", 0.5069, 0.2852, 0.2621], ["O", 0.2574, 0.3163, 0.3586], ["O", 0.6161, 0.1156, 0.5475], ["O", 0.2174, 0.6184, 0.8447], ["O", 0.7649, 0.7049, 0.8198], ["Al", 0.6441, 0.5389, 0.3861], ["Al", 0.4504, 0.637, 0.6106], ["Al", 0.3, 0.0641, 0.7756], ["Al", 0.1771, 0.72, 0.8049], ["Al", 0.2466, 0.6084, 0.4492], ["O", 0.1619, 0.3413, 0.6563], ["O", 0.4409, 0.1833, 0.4932], ["O", 0.7536, 0.382, 0.8595], ["Al", 0.2147, 0.3149, 0.4234], ["O", 0.2898, 0.1077, 0.3307], ["O", 0.5518, 0.4196, 0.3372], ["Al", 0.8212, 0.0264, 0.7034], ["O", 0.2757, 0.3202, 0.2675], ["Al", 0.5324, 0.925, 0.5299], ["Al", 0.9991, 0.4481, 0.2696], ["Al", 0.571, 0.0203, 0.4069], ["O", 0.9725, 0.976, 0.8446], ["O", 0.2703, 0.9002, 0.8074], ["O", 0.4603, 0.1423, 0.8062], ["Al", 0.6758, 0.4167, 0.281], ["N", 0.9083, 0.6722, 0.4581], ["Al", 0.387, 0.0686, 0.6603], ["N", 0.3076, 0.8621, 0.3094], ["O", 0.8706, 0.408, 0.3847], ["O", 0.6489, 0.6674, 0.4976], ["O", 0.3749, 0.9075, 0.5142], ["O", 0.6025, 0.4213, 0.6611], ["O", 0.0426, 0.7129, 0.6832], ["H", 0.2852, 0.3124, 0.2308], ["H", 0.4953, 0.2071, 0.2433], ["H", 0.4126, 0.5873, 0.2936], ["H", 0.022, 0.2872, 0.2067], ["H", 0.4737, 0.5791, 0.9171], ["H", 0.9565, 0.1767, 0.9027], ["H", 0.6294, 0.7981, 0.9089], ["H", 0.8813, 0.2667, 0.8927]]}, "structure_after_r2scan": {"lattice_angstrom": [[11.46, 0.0, 0.0], [-5.73, 9.924, 0.0], [0.0, 0.0, 25.896]], "sites_fractional": [["Mo", 0.1467, 0.5981, 0.0756], ["Se", 0.8124, 0.2629, 0.0127], ["Se", 0.8138, 0.2626, 0.1398], ["Mo", 0.3132, 0.9297, 0.0765], ["Se", 0.979, 0.5968, 0.0118], ["Se", 0.9804, 0.5971, 0.1407], ["Mo", 0.1463, 0.0952, 0.0762], ["Se", 0.8125, 0.7623, 0.0125], ["Se", 0.8142, 0.764, 0.1415], ["Mo", 0.3138, 0.4292, 0.0763], ["Se", 0.9793, 0.095, 0.012], ["Se", 0.9798, 0.095, 0.1401], ["Mo", 0.4792, 0.763, 0.0773], ["Se", 0.1474, 0.4303, 0.0116], ["Se", 0.1496, 0.4337, 0.1387], ["Mo", 0.4808, 0.2631, 0.0765], ["Se", 0.1464, 0.929, 0.0121], ["Se", 0.1467, 0.9294, 0.1409], ["Mo", 0.6481, 0.5961, 0.0777], ["Se", 0.3137, 0.2623, 0.0121], ["Se", 0.313, 0.2621, 0.1402], ["Mo", 0.8121, 0.9289, 0.0764], ["Se", 0.4816, 0.5959, 0.0145], ["Se", 0.4799, 0.5956, 0.1415], ["Mo", 0.6454, 0.0956, 0.0771], ["Se", 0.3145, 0.764, 0.012], ["Se", 0.3119, 0.763, 0.1411], ["Mo", 0.8137, 0.4306, 0.0766], ["Se", 0.4803, 0.0965, 0.0123], ["Se", 0.479, 0.0958, 0.141], ["Mo", 0.9798, 0.7632, 0.0766], ["Se", 0.6473, 0.4303, 0.0125], ["Se", 0.6475, 0.4289, 0.1413], ["Mo", 0.9809, 0.2631, 0.0759], ["Se", 0.6445, 0.9297, 0.0132], ["Se", 0.646, 0.9292, 0.1414], ["O", 0.1828, 0.9425, 0.4913], ["O", 0.0087, 0.9122, 0.7508], ["Al", 0.3813, 0.0265, 0.3445], ["O", 0.3274, 0.6909, 0.393], ["O", 0.7465, 0.5857, 0.2597], ["O", 0.082, 0.4188, 0.3246], ["Al", 0.0394, 0.601, 0.7239], ["Al", 0.9002, 0.7448, 0.7718], ["N", 0.6187, 0.922, 0.4687], ["O", 0.5405, 0.9854, 0.7565], ["Al", 0.9733, 0.7284, 0.389], ["Al", 0.3414, 0.3773, 0.7857], ["Al", 0.5855, 0.8617, 0.7758], ["N", 0.9696, 0.1633, 0.7429], ["O", 0.4696, 0.9772, 0.655], ["Al", 0.1996, 0.8114, 0.528], ["Al", 0.0712, 0.9788, 0.4546], ["O", 0.1509, 0.6645, 0.4884], ["O", 0.0392, 0.1054, 0.316], ["O", 0.0141, 0.4484, 0.6959], ["O", 0.5274, 0.1926, 0.7007], ["Al", 0.5608, 0.7341, 0.4586], ["N", 0.9973, 0.2932, 0.2437], ["N", 0.3945, 0.4739, 0.5818], ["Al", 0.4029, 0.6627, 0.8452], ["Al", 0.3749, 0.8143, 0.6281], ["Al", 0.6177, 0.3651, 0.7187], ["N", 0.0988, 0.1624, 0.5743], ["O", 0.8575, 0.949, 0.6511], ["O", 0.8085, 0.653, 0.3595], ["O", 0.7392, 0.9569, 0.8112], ["Al", 0.6451, 0.2573, 0.8233], ["N", 0.5704, 0.9083, 0.3538], ["Al", 0.0248, 0.0353, 0.6207], ["Al", 0.7637, 0.2152, 0.5044], ["Al", 0.8971, 0.299, 0.7367], ["O", 0.5928, 0.6711, 0.3968], ["O", 0.228, 0.4176, 0.7445], ["N", 0.9879, 0.6484, 0.787], ["N", 0.3345, 0.6521, 0.6537], ["O", 0.1321, 0.1625, 0.4559], ["Al", 0.5547, 0.4789, 0.6058], ["O", 0.8002, 0.1193, 0.309], ["Al", 0.7338, 0.0468, 0.8692], ["Al", 0.8079, 0.0063, 0.4596], ["Al", 0.6286, 0.6197, 0.7755], ["O", 0.3947, 0.1474, 0.6019], ["Al", 0.1726, 0.4895, 0.8005], ["O", 0.0715, 0.6568, 0.3653], ["N", 0.1326, 0.4362, 0.4329], ["Al", 0.3887, 0.7822, 0.3379], ["O", 0.4667, 0.8384, 0.8313], ["O", 0.0713, 0.9199, 0.3929], ["O", 0.7577, 0.688, 0.7242], ["O", 0.374, 0.3974, 0.4674], ["Al", 0.3837, 0.2991, 0.3158], ["O", 0.0083, 0.6913, 0.5566], ["Al", 0.5174, 0.2089, 0.5564], ["Al", 0.3402, 0.487, 0.5165], ["Al", 0.7626, 0.3693, 0.4325], ["O", 0.5608, 0.1276, 0.3444], ["O", 0.6196, 0.1019, 0.8527], ["N", 0.8987, 0.1765, 0.4951], ["O", 0.8138, 0.3737, 0.2695], ["Al", 0.0198, 0.123, 0.5139], ["O", 0.1633, 0.4105, 0.5349], ["Al", 0.8255, 0.7573, 0.4886], ["O", 0.2726, 0.0043, 0.7102], ["Al", 0.6157, 0.7785, 0.3419], ["O", 0.4633, 0.6896, 0.3028], ["O", 0.1239, 0.1026, 0.6771], ["O", 0.3931, 0.6419, 0.4864], ["Al", 0.1022, 0.938, 0.6933], ["Al", 0.8634, 0.0189, 0.3316], ["Al", 0.5944, 0.082, 0.7016], ["O", 0.4011, 0.9994, 0.4132], ["N", 0.2301, 0.1916, 0.7755], ["O", 0.6171, 0.6654, 0.6273], ["N", 0.8815, 0.1891, 0.8931], ["Al", 0.1404, 0.2439, 0.7111], ["O", 0.6765, 0.1886, 0.4435], ["O", 0.6382, 0.097, 0.2401], ["Al", 0.0398, 0.0752, 0.7872], ["N", 0.9165, 0.9401, 0.4929], ["Al", 0.354, 0.0267, 0.4725], ["O", 0.5005, 0.6807, 0.8994], ["O", 0.6757, 0.877, 0.7143], ["Al", 0.9651, 0.5937, 0.4988], ["Al", 0.1108, 0.997, 0.3286], ["O", 0.3114, 0.475, 0.832], ["Al", 0.8773, 0.4663, 0.8103], ["Al", 0.0199, 0.3647, 0.4897], ["O", 0.8412, 0.9976, 0.3965], ["O", 0.9921, 0.4017, 0.797], ["Al", 0.0428, 0.4855, 0.3783], ["O", 0.5214, 0.6834, 0.7858], ["O", 0.4948, 0.8157, 0.5803], ["O", 0.5803, 0.3922, 0.5501], ["O", 0.5223, 0.4403, 0.7667], ["Al", 0.068, 0.757, 0.6168], ["O", 0.0504, 0.8968, 0.6266], ["O", 0.6397, 0.4307, 0.4363], ["O", 0.7713, 0.843, 0.3078], ["O", 0.1994, 0.6349, 0.7496], ["Al", 0.6183, 0.0427, 0.3042], ["N", 0.875, 0.4056, 0.4956], ["O", 0.2369, 0.8168, 0.5974], ["Al", 0.2053, 0.5104, 0.6891], ["Al", 0.8114, 0.8752, 0.8485], ["O", 0.7684, 0.1551, 0.6928], ["O", 0.7285, 0.8984, 0.9032], ["O", 0.092, 0.619, 0.2571], ["Al", 0.5114, 0.3709, 0.4843], ["Al", 0.7262, 0.7816, 0.6741], ["Al", 0.2008, 0.3363, 0.5919], ["Al", 0.1204, 0.2901, 0.3014], ["Al", 0.4641, 0.9892, 0.8172], ["Al", 0.1322, 0.752, 0.299], ["N", 0.7512, 0.3493, 0.7586], ["N", 0.0265, 0.8324, 0.2975], ["Al", 0.8073, 0.2143, 0.2522], ["Al", 0.8437, 0.7314, 0.2949], ["O", 0.5106, 0.2905, 0.2617], ["O", 0.261, 0.3244, 0.3581], ["O", 0.6212, 0.1277, 0.5472], ["O", 0.2241, 0.6328, 0.8443], ["O", 0.7717, 0.7174, 0.8194], ["Al", 0.6474, 0.5464, 0.3853], ["Al", 0.4565, 0.6495, 0.6096], ["Al", 0.3065, 0.0784, 0.7756], ["Al", 0.1841, 0.7339, 0.8042], ["Al", 0.2513, 0.6208, 0.4487], ["O", 0.1697, 0.355, 0.6562], ["O", 0.4452, 0.1942, 0.493], ["O", 0.7589, 0.3963, 0.8591], ["Al", 0.2188, 0.3258, 0.4227], ["O", 0.2944, 0.116, 0.3303], ["O", 0.5546, 0.4263, 0.3367], ["Al", 0.8275, 0.0394, 0.703], ["O", 0.2793, 0.3267, 0.267], ["Al", 0.5377, 0.9369, 0.5292], ["Al", 0.0028, 0.4525, 0.2691], ["Al", 0.5765, 0.0298, 0.4067], ["O", 0.9796, 0.9879, 0.844], ["O", 0.2776, 0.9145, 0.8066], ["O", 0.4674, 0.1566, 0.8059], ["Al", 0.6799, 0.4217, 0.2798], ["N", 0.9135, 0.6856, 0.4569], ["Al", 0.3936, 0.082, 0.6601], ["N", 0.3118, 0.8702, 0.3096], ["O", 0.8698, 0.4127, 0.3828], ["O", 0.6534, 0.6807, 0.4971], ["O", 0.3801, 0.9192, 0.514], ["O", 0.607, 0.4339, 0.6606], ["O", 0.0486, 0.7252, 0.683], ["H", 0.2876, 0.3155, 0.2304], ["H", 0.4989, 0.2113, 0.2438], ["H", 0.4154, 0.5963, 0.2928], ["H", 0.025, 0.2862, 0.2073], ["H", 0.4802, 0.6071, 0.9223], ["H", 0.9627, 0.1883, 0.9076], ["H", 0.6366, 0.815, 0.9081], ["H", 0.8904, 0.2808, 0.8967]]}, "definitions": "The barrier for holes is the channel's valence edge less the insulator's, and that for electrons is the insulator's conduction edge less the channel's. By our own rule, the glass's valence edge passes over one filled level for every 20 anions, which in oxides usually puts it 0.2 to 0.7 eV under the highest, and with nitrogen can put it further. Its conduction edge passes over up to as many empty levels that are spread over fewer than ten atoms.", "run_times": ["r²SCAN and HSE06 on the channel in our DFT code, 2 runs (3 to 12 atoms): 10 to 58 s each on 16 vCPUs (AMD EPYC).", "melt, quench and vibrations of the glass with PET-MAD, 6 runs (130 atoms): 1,934 to 3,005 s each on 4 vCPUs (AMD EPYC).", "r²SCAN relaxation of the glass in our DFT code, 6 runs (130 atoms): 76 to 394 s each on 16 vCPUs (AMD EPYC, Intel Xeon).", "levels of the glass in our DFT code, once with HSE06 and twice with dielectric-dependent PBE0, 6 runs (130 atoms): 138 to 437 s each on 16 vCPUs (AMD EPYC, Intel Xeon).", "melt and quench of the film with PET-MAD, 16 runs (163 atoms): 1,079 to 4,240 s each on 4 vCPUs (AMD EPYC, Intel Xeon).", "relaxation of the sheet on the film with PET-MAD and D3, 16 runs (199 atoms): 405 to 854 s each on 4 vCPUs (AMD EPYC, Intel Xeon).", "r²SCAN+rVV10 relaxation of the stack in our DFT code, 16 runs (199 atoms): 70 to 123 s each on 16 vCPUs (AMD EPYC)."]}